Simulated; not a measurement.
{"formula": "Ca2MgSb2", "space_group": "Cmc2_1", "property": "Mössbauer parameters", "of": {"nucleus": "121Sb"}, "method": {"name": "r²SCAN+rVV10", "program": "dft", "known_error": "In our tests its isomer shifts missed 16 measured ones by 0.5 mm/s on average, and its quadrupole couplings missed 83 measured ones of various elements, three of them Sb's, by 10% in the median."}, "notes": ["The parameters are for atoms at rest. Velocities are for the γ ray of 37.13 keV. The coupling is eQVzz, for the ground level's tabulated quadrupole moment Q of −543 mb (Stone, IAEA, INDC(NDS)-0833, 2021). A site's number counts its element's sites in the structure's order.", "The isomer shift is against InSb, from the density at the nucleus by a straight line that is fitted to the measured shifts of 16 sites. In our tests that line put InSb itself at +0.47 mm/s, and not at zero. How well it ranks similar crystals hasn't been tested.", "Spin–orbit coupling is left out, which can move the gradients at and beside Sb. In our tests it moved some heavy elements' by next to nothing, and Bi's in Bi₂Se₃ by over half.", "Where the asymmetry is near 1, the signs and Vzz's axis say little.", "The remaining notes are on the crystal's structure and ground state.", "Without spin–orbit coupling, a narrow gap in r²SCAN+rVV10 of a compound of Sb, Te, Hg or Tl can be too wide as well as too narrow.", "With spin–orbit coupling a gap in r²SCAN+rVV10 is usually too narrow, so it needn't be nearer the real one than the gap without."], "caution": "Some of these results are doubtful; see the notes after them.", "structure": {"cell": {"a": 4.631, "b": 17.309, "c": 7.39}, "sites": [["Ca", "4a", 0, 0.0254, 0], ["Ca", "4a", 0, 0.1987, 0.3209], ["Mg", "4a", 0, 0.4013, 0.1663], ["Sb", "4a", 0, 0.177, 0.767], ["Sb", "4a", 0, 0.4349, 0.7834]], "relaxed_in": "r²SCAN+rVV10", "starting_structure": "a calculated one from the Open Quantum Materials Database"}, "values": {"sites": {"Sb1": {"isomer_shift_mm_per_s": 1.4, "quadrupole_coupling_mm_per_s": 3.02, "Vzz_1e21_V_per_m2": 6.89, "asymmetry": 0.98}, "Sb2": {"isomer_shift_mm_per_s": 1.5, "quadrupole_coupling_mm_per_s": -3.22, "Vzz_1e21_V_per_m2": 7.35, "asymmetry": 0.01, "Vzz_axis": "at 49° to its shortest bond (to Mg)"}}, "mean_isomer_shift_mm_per_s": 1.45}, "ground_state": {"method": "r²SCAN+rVV10", "program": "dft", "energy_above_hull_meV_per_atom": 0, "magnetic_order": "none"}, "notes_on_the_results": {"notes": ["At Sb1 the asymmetry is so near 1 that the quadrupole coupling and Vzz have no sign.", "By Löwdin's projections, Sb1's valence shell holds 1.66 s and 4.54 p electrons, of which the p orbital along the axis of Vzz holds 1.54 electrons, and the two across it 1.50 each on average; Sb2's valence shell holds 1.62 s and 4.44 p electrons, of which the p orbital along the axis of Vzz holds 1.47 electrons, and the two across it 1.49 each on average. These counts move charge from anions to cations, so they compare only between sites with like neighbours, and to about 0.03 electron. In our tests an imbalance of under 0.2 electron followed the gradient poorly. In a few test crystals an s electron was worth about −19 mm/s of shift, and a p electron +1."]}, "run_times": {"this_property": ["r²SCAN+rVV10 single point with electric field gradients (10 atoms, 160 k-points): 27 s on 4 vCPUs (AMD EPYC).", "r²SCAN+rVV10 single point (10 atoms, 160 k-points): 37 s on 4 vCPUs (AMD EPYC).", "Together these used 4.3 vCPU-minutes."]}}